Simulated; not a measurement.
{"formula": "GdRh2", "space_group": "Fd-3m", "property": "relaxed structure and ground state", "method": {"name": "r²SCAN+D3", "program": "dft", "in_general": "The crystal is relaxed with density functional theory in a plane-wave PAW code, using r²SCAN+D3, with spin. That is r²SCAN, a meta-GGA functional, with the D3(BJ) correction for dispersion forces. DFT starts from a learned potential's guess (PET-MAD or PET-OMat) where that lies near the starting structure, and from the starting structure too where the guess goes far. A few collinear magnetic orders are tried wherever a moment survives, and the relaxation keeps the starting symmetry unless such an order lowers it. All this is at 0 K, for perfectly ordered crystals, without zero-point energy, spin–orbit coupling or a Hubbard U. D3 adds an attraction between pairs of atoms, whose strength goes by their elements and their numbers of neighbours. It is used with Becke–Johnson damping and without its three-body term. D4 has one, but its pair terms differ too, since they depend on charges and have other fitted numbers. In the binding between layers, chains or molecules, that difference outweighed the triples in about half of 38 crystals that we compared. For some elements the pairs' strength can change abruptly with the number of neighbours, which put steps of up to 75 meV per atom in the energies of their measured crystals as we scaled the cells. Such steps turned up with Cr, Mn, Fe, Co, Ni, Ge, Mo, Tc, Ru, Pd, In, Sn, W, Re, Tl and Pb, though seldom with some of them."}, "values": {"volume_Å3_per_atom": 17.46, "density_g_per_cm3": 11.51, "formation_energy_eV_per_atom": -0.748, "band_gap_eV": 0.0, "magnetic_order": "ferromagnetic", "net_spin_moment_μB_per_formula_unit": 7.03, "largest_atomic_spin_moment_μB": 7.12}, "structure": {"origin_choice": 2, "cell": {"a": 7.483}, "sites": [["Gd", "8a", 0.125, 0.125, 0.125], ["Rh", "16d", 0.5, 0.5, 0.5]], "relaxed_in": "r²SCAN+D3", "starting_structure": "a calculated one from the Materials Project", "before_relaxation": {"space_group": "Fd-3m", "origin_choice": 2, "cell": {"a": 7.531}, "sites": [["Gd", "8a", 0.125, 0.125, 0.125], ["Rh", "16d", 0.5, 0.5, 0.5]]}}, "notes_on_the_results": {"notes": ["Relaxed GdRh₂: space group Fd-3m, 6 atoms in the primitive cell, 17.46 Å³ per atom, 11.51 g/cm³", "Neighbours: Gd has 12 Rh at 3.10 Å and 4 Gd at 3.24 Å. Rh has 6 Rh at 2.65 Å and 6 Gd at 3.10 Å [icosahedron].", "Formation energy: −0.748 eV per atom, from ferromagnetic hcp Gd (space group P6_3/mmc) and fcc Rh (space group Fm-3m).", "Magnetism: ferromagnetic, with a net moment of 7.03 μB per formula unit (μ₀M = 1.564 T). The moments within atomic spheres, whose radii are about 0.4 of each atom's shortest bond and so grow with it, are Gd 7.12, Rh −0.14 μB.", "This is the lowest state found from six collinear starts. On the structure relaxed from parallel spins, rougher runs with fewer k-points give the states these energies in meV per Gd, by the share of Gd–Gd pairs that are opposed: parallel, 0; 3/4 at 3.24 Å and 1/4 at 6.20 Å, +14.8; 1/4 at 3.24 Å and 3/4 at 6.20 Å, +16.0; 1/4 at 3.24 Å and 7/12 at 6.20 Å, +17.5; all at 3.24 Å and all at 6.20 Å, +27. With the full k-points, and relaxed only where that promised a gain, the best other state lies 16.8 meV per Gd higher. The list leaves out further states, from +21 up.", "Band gap (r²SCAN+D3): none, so it is a metal. The density of states at the Fermi level, averaged over about 0.1 eV, is 0.47 per eV per atom. Its spin polarisation is 5%, in favour of the majority spin."]}, "run_times": {"this_calculation": ["r²SCAN+D3 single point, 8 runs (spin-polarised): from 5 s (6 atoms, 432 k-points, light settings) to 29 s (12 atoms, 256 k-points, light settings) on 4 vCPUs, summing to 93 s.", "r²SCAN+D3 single point, 3 runs (spin-polarised): from 11 s (12 atoms, 216 k-points, light settings) to 38 s (24 atoms, 108 k-points, light settings) on 16 vCPUs, summing to 80 s.", "r²SCAN+D3 relaxation (6 atoms, 7×7×7 k-mesh, spin-polarised, 5 steps): 14 s on 4 vCPUs (Intel Xeon).", "r²SCAN+D3 single point with band energies (6 atoms, 1,024 k-points, bands at 83 k-points, spin-polarised): 39 s on 4 vCPUs (Intel Xeon).", "s-dftd3, D3 dispersion energies at several volumes (6 atoms): 1 s on 4 vCPUs (AMD EPYC).", "Together these used 31 vCPU-minutes."]}}